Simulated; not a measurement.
{"material": "Al0.75Sc0.25N with Ca on 4.17% of the cation sites and O on 4.17% of the anion sites, stress-free", "series": ["Wurtzites with 2 Ca on cation sites and 2 O on anion sites, in a cell of 48 formula units, stress-free: the host changes", "Al0.75Sc0.25N with 2 X on cation sites and 2 O on anion sites, in a cell of 48 formula units, stress-free: the element X changes", "Al0.75Sc0.25N with n Ca on cation sites and n O on anion sites, in a cell of 48 formula units, stress-free: the number n changes"], "method": "Plane-wave PAW DFT in our DFT code, with static nuclei, in a neutral periodic cell of 48 formula units, Al34Sc12Ca2N46O2. Structures were searched with the learned potential PET-MAD, which also proposed the steps, and relaxed on r²SCAN+rVV10's forces at the k-point (¼, ¼, ¼). Values in r²SCAN, PBEsol and LDA are each relaxed again in that functional, on its own lattice, and HSE06's are single points on the r²SCAN+rVV10 structures. Energies, gaps and charges are taken on four k-points that include Γ, after a search for lower electronic states, which also tries spin in the main method, and in the others if the gap is narrow. A gap is between the last filled and the first empty level there, a defect's included. The smooth cutoff is centred at 570 eV, or 510 eV in HSE06. The cell's size and c/a are free, and it keeps its hexagonal or cubic shape. The cations are in one fixed quasi-random arrangement. Coordinations are Hoppe's effective ones, with their weighted bond lengths. PET-MAD tried each compensating vacancy or guest anion on each site in turn, separately in each stress-free phase. The layered structure is the wurtzite's own cell, relaxed with each column's mean buckling held at zero, so it needn't be a minimum. Rock salt and zinc blende have a quasi-random arrangement of their own. Two cells' levels are lined up by the mean electrostatic potential at their N atoms. There is no vibrational, surface or interface energy.", "known_errors": ["The checks against measurements give mean differences, for r²SCAN+rVV10 unless another method is named. Our marks were set beforehand. A value's is in brackets, and changes between compositions or stresses have to be within 50% of their size, with 80% going the right way.", "The lattice constant a, against AlScN and GaScN films: 0.8% off on 13 values (mark 1%); the changes are 31% off; 9 of 9 go the right way. This met our marks.", "The ratio c/a, against AlScN, AlBN, GaScN and ZnMgO films: 0.9% off on 20 values (mark 1.5%); the changes are 33% off; 12 of 12 go the right way. This met our marks.", "The HSE06 gap, against AlScN, AlBN, AlYN and ZnMgO films: 12% off on 13 values (mark 10%); the changes are 39% off; 7 of 8 go the right way. This missed our marks.", "The dopant's share past which rock salt is lower than wurtzite, against where it first appears in films: 33% off on 4 values (mark 25%). This missed our marks. It's 49% against 35 to 40% in AlScN, 37% against 58% in ZnMgO, and 19% against 30% in AlCrN.", "Other dopants weren't checked, nor the effects of vacancies or strain.", "VASP's r²SCAN+rVV10 differs by 1% on 7 energies (of 339 meV per formula unit on average).", "In undoped crystals, on 33 energies (of 350 meV per formula unit on average), the differences from the RPA are 3% for r²SCAN+rVV10, 5% for r²SCAN, 9% for PBEsol, 6% for LDA and 4% for HSE06.", "A doped cell's stress-free phases are searched twice, the second time harder. So a lower form may remain.", "Another quasi-random arrangement of the dopants changed 36 energies between phases by 5% on average, and 27 meV per formula unit at most."], "energy_over_the_wurtzite_phase_meV_per_formula_unit": {"layered hexagonal (held flat)": {"r²SCAN+rVV10": 124.9, "r²SCAN": 135.0, "PBEsol": 86.9, "LDA": 79.3, "HSE06": 122.8, "methods_agree_on_the_sign": "yes"}, "rock salt": {"r²SCAN+rVV10": 184.6, "r²SCAN": 228.8, "PBEsol": 102.8, "LDA": 81.8, "HSE06": 192.5, "methods_agree_on_the_sign": "yes"}, "zinc blende": {"r²SCAN+rVV10": 116.9, "r²SCAN": 115.8, "PBEsol": 109.0, "LDA": 112.9, "HSE06": 120.4, "methods_agree_on_the_sign": "yes"}}, "lowest_of_these": {"r²SCAN+rVV10": "wurtzite", "r²SCAN": "wurtzite", "PBEsol": "wurtzite", "LDA": "wurtzite", "HSE06": "wurtzite"}, "changes": {"from": "AlN with Sc on 25% of the cation sites, stress-free", "the layered hexagonal (held flat) phase's energy over the wurtzite phase's, in meV per formula unit": {"r²SCAN+rVV10": 13.3, "r²SCAN": 12.7, "PBEsol": 12.1, "LDA": 12.9, "HSE06": 13.1, "methods_agree_on_the_sign": "yes"}, "the rock salt phase's energy over the wurtzite phase's, in meV per formula unit": {"r²SCAN+rVV10": 26.9, "r²SCAN": 26.4, "PBEsol": 28.3, "LDA": 28.4, "HSE06": 32.2, "methods_agree_on_the_sign": "yes"}, "the zinc blende phase's energy over the wurtzite phase's, in meV per formula unit": {"r²SCAN+rVV10": 17.1, "r²SCAN": 16.9, "PBEsol": 15.6, "LDA": 16.4, "HSE06": 16.7, "methods_agree_on_the_sign": "yes"}, "the wurtzite phase's gap, in eV": {"r²SCAN+rVV10": -0.43, "r²SCAN": -0.45, "PBEsol": -0.37, "LDA": -0.36, "HSE06": -0.4, "methods_agree_on_the_sign": "yes"}, "the wurtzite phase's last filled and first empty levels, in eV": {"HSE06": [0.36, -0.04]}}, "phases": {"wurtzite": {"search": "PET-MAD relaxed 171 starts, of which 171 kept this phase, and r²SCAN+rVV10 refined 18.", "r²SCAN+rVV10": {"a_A": 3.247, "c_A": 5.01, "c_over_a": 1.543, "mean_u": 0.3932, "least_and_most_buckling_of_a_column_A": [0.21, 0.65], "volume_per_cation_site_A3": 22.87, "by_element": {"Al": {"coordination": 4.0, "bond_A": 1.9, "bader_charge_e": 2.5}, "Sc": {"coordination": 4.0, "bond_A": 2.08, "bader_charge_e": 1.89}, "Ca": {"coordination": 4.0, "bond_A": 2.242, "bader_charge_e": 1.44}, "N": {"coordination": 3.7, "bond_A": 1.934, "bader_charge_e": -2.33}, "O": {"coordination": 3.2, "bond_A": 1.892, "bader_charge_e": -1.7}}}, "r²SCAN": {"a_A": 3.25, "c_A": 5.024}, "PBEsol": {"a_A": 3.253, "c_A": 4.998}, "LDA": {"a_A": 3.229, "c_A": 4.946}, "gap_eV": {"r²SCAN+rVV10": 3.5, "r²SCAN": 3.52, "PBEsol": 3.06, "LDA": 3.04, "HSE06": 4.41}, "lowest_sites_found": [{"what": "O", "bonded_sites": ["Al", "Al", "Ca", "Sc"], "nearest_dopant_A": 2.0}, {"what": "O", "bonded_sites": ["Al", "Al", "Al", "Ca"], "nearest_dopant_A": 2.0}]}, "layered hexagonal (held flat)": {"r²SCAN+rVV10": {"a_A": 3.409, "c_A": 4.317, "c_over_a": 1.266, "mean_u": 0.5, "least_and_most_buckling_of_a_column_A": [0.0, 0.0], "volume_per_cation_site_A3": 21.73, "by_element": {"Al": {"coordination": 4.4, "bond_A": 1.963, "bader_charge_e": 2.51}, "Sc": {"coordination": 4.8, "bond_A": 2.107, "bader_charge_e": 1.88}, "Ca": {"coordination": 4.9, "bond_A": 2.216, "bader_charge_e": 1.41}, "N": {"coordination": 4.4, "bond_A": 2.001, "bader_charge_e": -2.33}, "O": {"coordination": 2.6, "bond_A": 1.89, "bader_charge_e": -1.68}}}, "r²SCAN": {"a_A": 3.413, "c_A": 4.325}, "PBEsol": {"a_A": 3.416, "c_A": 4.305}, "LDA": {"a_A": 3.39, "c_A": 4.262}, "gap_eV": {"r²SCAN+rVV10": 2.29, "r²SCAN": 2.31, "PBEsol": 1.87, "LDA": 1.82, "HSE06": 3.14}, "last_filled_and_first_empty_levels'_shifts_from_the_wurtzite_phase_eV": {"HSE06": [0.93, -0.34]}}, "rock salt": {"search": "PET-MAD relaxed 171 starts, of which 171 kept this phase, and r²SCAN+rVV10 refined 18.", "r²SCAN+rVV10": {"a_A": 4.207, "volume_per_cation_site_A3": 18.61, "by_element": {"Al": {"coordination": 5.8, "bond_A": 2.061, "bader_charge_e": 2.52}, "Sc": {"coordination": 5.9, "bond_A": 2.158, "bader_charge_e": 1.9}, "Ca": {"coordination": 5.9, "bond_A": 2.227, "bader_charge_e": 1.39}, "O": {"coordination": 5.0, "bond_A": 2.113, "bader_charge_e": -1.59}, "N": {"coordination": 5.8, "bond_A": 2.085, "bader_charge_e": -2.35}}}, "r²SCAN": {"a_A": 4.212}, "PBEsol": {"a_A": 4.207}, "LDA": {"a_A": 4.171}, "gap_eV": {"r²SCAN+rVV10": 2.14, "r²SCAN": 2.17, "PBEsol": 1.66, "LDA": 1.59, "HSE06": 2.97}, "last_filled_and_first_empty_levels'_shifts_from_the_wurtzite_phase_eV": {"HSE06": [0.67, -0.77]}, "lowest_sites_found": [{"what": "O", "bonded_sites": ["Al", "Al", "Al", "Ca", "Sc", "Sc"], "nearest_dopant_A": 2.1}, {"what": "O", "bonded_sites": ["Al", "Al", "Ca", "Sc", "Sc", "Sc"], "nearest_dopant_A": 2.1}]}, "zinc blende": {"search": "PET-MAD relaxed 171 starts, of which 171 kept this phase, and r²SCAN+rVV10 refined 18.", "r²SCAN+rVV10": {"a_A": 4.52, "volume_per_cation_site_A3": 23.08, "by_element": {"Al": {"coordination": 4.0, "bond_A": 1.906, "bader_charge_e": 2.48}, "Sc": {"coordination": 4.0, "bond_A": 2.069, "bader_charge_e": 1.86}, "Ca": {"coordination": 4.0, "bond_A": 2.231, "bader_charge_e": 1.43}, "N": {"coordination": 3.8, "bond_A": 1.939, "bader_charge_e": -2.31}, "O": {"coordination": 3.3, "bond_A": 1.916, "bader_charge_e": -1.7}}}, "r²SCAN": {"a_A": 4.526}, "PBEsol": {"a_A": 4.523}, "LDA": {"a_A": 4.486}, "gap_eV": {"r²SCAN+rVV10": 2.89, "r²SCAN": 2.92, "PBEsol": 2.45, "LDA": 2.45, "HSE06": 3.68}, "last_filled_and_first_empty_levels'_shifts_from_the_wurtzite_phase_eV": {"HSE06": [-0.1, -0.83]}, "lowest_sites_found": [{"what": "O", "bonded_sites": ["Al", "Al", "Ca", "Sc"], "nearest_dopant_A": 2.0}, {"what": "O", "bonded_sites": ["Al", "Al", "Al", "Ca"], "nearest_dopant_A": 2.0}]}}, "r²SCAN+rVV10_structure_of_the_wurtzite_phase": {"cell_A": [[9.74, 0.0, 0.0], [0.0, 11.247, 0.0], [0.0, 0.0, 10.02]], "fractional_positions": {"Al": "0.9982 0.0041 0.0015; 0.1627 0.2509 0.0005; 0.0010 0.1610 0.2526; 0.1681 0.4034 0.2492; 0.9943 0.9986 0.5013; 0.1514 0.2548 0.5014; 0.9989 0.1584 0.7520; 0.1600 0.4167 0.7549; 0.0009 0.4940 0.9945; 0.1606 0.9229 0.2558; 0.9973 0.5014 0.5137; 0.1556 0.7533 0.5146; 0.9937 0.6665 0.7514; 0.1621 0.9233 0.7483; 0.3322 0.1747 0.2638; 0.5019 0.4118 0.2565; 0.5102 0.2511 0.4998; 0.3341 0.4966 0.0080; 0.5022 0.7498 0.9966; 0.5062 0.9235 0.2571; 0.5100 0.7533 0.5072; 0.5014 0.9156 0.7472; 0.8367 0.2467 0.0092; 0.6656 0.1616 0.2595; 0.6730 0.9958 0.5040; 0.8344 0.2422 0.4935; 0.6721 0.1537 0.7456; 0.6658 0.5046 0.0064; 0.8337 0.7520 0.9979; 0.8332 0.9231 0.2540; 0.6702 0.5054 0.5040; 0.8343 0.7501 0.5089; 0.6704 0.6747 0.7545; 0.8400 0.9142 0.7490", "Sc": "0.1640 0.7558 0.9801; 0.3305 0.0029 0.0077; 0.5059 0.2527 0.0001; 0.3323 0.9968 0.4824; 0.3292 0.1700 0.7317; 0.5018 0.4194 0.7448; 0.3350 0.6771 0.2446; 0.3268 0.4959 0.4851; 0.3363 0.6650 0.7378; 0.6739 0.9947 0.9940; 0.8326 0.4097 0.2399; 0.6653 0.6771 0.2441", "Ca": "0.0038 0.6682 0.2449; 0.8302 0.4047 0.7485", "N": "0.9993 0.0031 0.1931; 0.1645 0.2434 0.1937; 0.9981 0.1619 0.4419; 0.1414 0.4111 0.4336; 0.9990 0.0014 0.6902; 0.1387 0.2573 0.6902; 0.9968 0.1703 0.9424; 0.1674 0.4152 0.9473; 0.1804 0.7760 0.1807; 0.9972 0.6650 0.4704; 0.1465 0.9103 0.4442; 0.0158 0.5096 0.6996; 0.1530 0.7599 0.7101; 0.9853 0.6549 0.9480; 0.1558 0.9351 0.9341; 0.3336 0.0090 0.2292; 0.5018 0.2466 0.2109; 0.3292 0.1875 0.4580; 0.5165 0.4127 0.4465; 0.3332 0.9894 0.6929; 0.5228 0.2414 0.6890; 0.3241 0.1768 0.9408; 0.5018 0.4283 0.9532; 0.3307 0.4852 0.2052; 0.4989 0.7721 0.1838; 0.3319 0.6837 0.4650; 0.5185 0.9117 0.4445; 0.3184 0.4863 0.6881; 0.5149 0.7583 0.6942; 0.3451 0.6569 0.9529; 0.4971 0.9082 0.9349; 0.6665 0.0047 0.2026; 0.8321 0.2315 0.1986; 0.6697 0.1612 0.4483; 0.8332 0.4115 0.4633; 0.6712 0.9937 0.6972; 0.6857 0.1716 0.9308; 0.8321 0.4138 0.9836; 0.6541 0.4971 0.1950; 0.8251 0.7734 0.1812; 0.6709 0.6692 0.4511; 0.8343 0.9157 0.4465; 0.6579 0.5224 0.6888; 0.8337 0.7532 0.6994; 0.6688 0.6686 0.9489; 0.8513 0.9115 0.9359", "O": "0.0200 0.4789 0.1791; 0.8352 0.2137 0.6786"}}, "run_times": ["one phase's search with PET-MAD, and its r²SCAN+rVV10 relaxations in our DFT code, 6 runs (96 atoms): 439 to 1,567 s each on 8 vCPUs (AMD EPYC, AMD EPYC 9755, Intel Xeon).", "one route's r²SCAN+rVV10 relaxations and elastic bands in our DFT code, with starts and steps from PET-MAD (96 atoms): 808 s on 8 vCPUs (AMD EPYC 9755).", "r²SCAN+rVV10 single points in our DFT code, with a search for lower electronic states and Bader charges (96 atoms): 697 s on 8 vCPUs (AMD EPYC 9755).", "the phases, bands and saddle relaxed again in r²SCAN, in our DFT code, with steps from PET-MAD (96 atoms): 576 s on 8 vCPUs (AMD EPYC 9755).", "r²SCAN single points in our DFT code, with a search for lower electronic states (96 atoms): 296 s on 8 vCPUs (AMD EPYC 9755).", "the phases, bands and saddle relaxed again in PBEsol, in our DFT code, with steps from PET-MAD (96 atoms): 369 s on 8 vCPUs (AMD EPYC 9755).", "PBEsol single points in our DFT code, with a search for lower electronic states (96 atoms): 101 s on 8 vCPUs (AMD EPYC 9755).", "the phases, bands and saddle relaxed again in LDA, in our DFT code, with steps from PET-MAD (96 atoms): 345 s on 8 vCPUs (AMD EPYC 9755).", "LDA single points in our DFT code, with a search for lower electronic states (96 atoms): 68 s on 8 vCPUs (AMD EPYC 9755).", "HSE06 single points in our DFT code, with a search for lower electronic states (96 atoms): 37 s on one H100."]}